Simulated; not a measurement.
{"formula": "TiNiAs", "space_group": "Pnma", "property": "plasma frequency and Fermi velocity", "method": {"name": "r²SCAN", "program": "The DFT code and BoltzTraP2 26.3.1", "known_error": "In our tests on 28 metals, its plasma frequencies missed the measured ones by 13% in the median and were mostly too high, most of all in the magnets Fe and FeSn, at 1.7 and 2.6 times the measured."}, "notes": ["BoltzTraP2 interpolated the bands from 1400 irreducible k-points. The sums over the Fermi surface are at 300 K, without spin–orbit coupling. The plasma frequency is Drude's, unscreened. All electrons are taken to have one mean free path λ, which isn't calculated. Correlations that make electrons heavier are left out."], "caution": "The crystal's structure or ground state is in some doubt; see the notes after the results.", "structure": {"cell": {"a": 6.213, "b": 3.702, "c": 7.101}, "sites": [["Ti", "4c", 0.0247, 0.25, 0.1778], ["Ni", "4c", 0.1485, 0.25, 0.565], ["As", "4c", 0.2683, 0.25, 0.8788]], "relaxed_in": "r²SCAN", "starting_structure": "a calculated one from the Materials Project"}, "values": {"plasma_frequency_eV": 2.13, "rms_fermi_velocity_1e5_m_per_s": 1.9, "resistivity_times_mean_free_path_1e-16_ohm_m2": 21.7, "lowest_plasma_frequency_eV": 1.78, "highest_plasma_frequency_eV": 2.46, "resistivity_times_mean_free_path_along_best_axis_1e-16_ohm_m2": 16.1, "resistivity_times_mean_free_path_along_worst_axis_1e-16_ohm_m2": 30.0}, "ground_state": {"method": "r²SCAN", "program": "dft", "energy_above_hull_meV_per_atom": 0, "magnetic_order": "none"}, "notes_on_the_results": {"notes": ["The plasma frequency is 2.46 eV along a, 2.10 along c and 1.78 along b, with a root mean square of 2.13.", "The resistivity times λ is 16.1 × 10⁻¹⁶ Ω m² along a, 23.2 along c and 30.0 along b, with a harmonic mean of 21.7.", "The remaining notes are on the crystal's structure and ground state.", "Learned potentials relaxed some other structures of this formula and put them higher, and DFT didn't calculate them, so one may still be lower."]}, "run_times": {"this_property": ["r²SCAN single point with band energies, 8 runs (12 atoms, 280 k-points): from 10 s (bands at 90 k-points) to 24 s (bands at 564 k-points) on 16 vCPUs (AMD EPYC), summing to 2.1 min.", "BoltzTraP2, band interpolation and Boltzmann transport, 4 runs (12 atoms, 7 bands): from 3 s (90 irreducible k-points) to 10 s (1,400 irreducible k-points) on 4 vCPUs (AMD EPYC), summing to 20 s.", "Together these used 36 vCPU-minutes."]}}